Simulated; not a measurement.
{"formula": "Ti4TaBi", "space_group": "P-1", "property": "electric field gradients and quadrupole couplings", "method": {"name": "r²SCAN", "program": "dft", "known_error": "In our tests on 74 crystals, none a known magnet or with a U, 83 quadrupole couplings lay typically 10% from the measured ones, but small ones can be far off, and in four salts with nearly degenerate d orbitals Fe's Mössbauer splittings were mostly 1.6 to 3 times too large."}, "notes": ["The gradients are for atoms at rest. Vzz is the tensor's principal value of largest size. A coupling is the size of eQVzz/h, for the isotope's tabulated quadrupole moment Q (Stone, IAEA, INDC(NDS)-0833, 2021, and for Bi arXiv:2503.19488). A site's number counts its element's sites in the structure's order. The gradients are calculated with harder PAW data than usual, which can change the gradients at elements other than Bi by about a tenth.", "Spin–orbit coupling is left out, which can move the gradients at and beside Ta and Bi. In our tests it moved some heavy elements' by next to nothing, and Bi's in Bi₂Se₃ by over half.", "The gradients are those of the magnetic state, whose order, uneven filling of the orbitals or slight distortion can give a site a gradient or an asymmetry that the structure's symmetry forbids. Where it makes a site's atoms differ, the largest is given. An NQR line leaves out the hyperfine field of that order, which would split it.", "The remaining notes are on the crystal's structure and ground state.", "r²SCAN can give a metal moments that are too large, or that the real one lacks, and can choose the wrong order."], "caution": "Some of these results are doubtful; see the notes after them.", "values": {"sites": {"Ti1": {"Vzz_1e21_V_per_m2": -2.48, "asymmetry": 0.71, "isotope": "49Ti", "quadrupole_coupling_size_MHz": 14.8, "highest_NQR_line_MHz": 3.01}, "Ti2": {"Vzz_1e21_V_per_m2": 2.71, "asymmetry": 0.99, "isotope": "49Ti", "quadrupole_coupling_size_MHz": 16.2, "highest_NQR_line_MHz": 3.11}, "Ti3": {"Vzz_1e21_V_per_m2": 4.15, "asymmetry": 0.82, "isotope": "49Ti", "quadrupole_coupling_size_MHz": 24.8, "highest_NQR_line_MHz": 4.93}, "Ti4": {"Vzz_1e21_V_per_m2": 4.95, "asymmetry": 0.99, "isotope": "49Ti", "quadrupole_coupling_size_MHz": 29.6, "highest_NQR_line_MHz": 5.66}, "Ta": {"Vzz_1e21_V_per_m2": 20.3, "asymmetry": 0.49, "isotope": "181Ta", "quadrupole_coupling_size_MHz": 1555, "highest_NQR_line_MHz": 325}, "Bi": {"Vzz_1e21_V_per_m2": 11.1, "asymmetry": 0.89, "Vzz_axis": "at 79° to its shortest bond (to Ti)", "isotope": "209Bi", "quadrupole_coupling_size_MHz": 113, "highest_NQR_line_MHz": 17.6}}}, "structure": {"cell": {"a": 5.578, "b": 6.577, "c": 7.282, "alpha": 103.54, "beta": 108.67, "gamma": 106.39}, "sites": [["Ti", "2i", 0.2004, 0.3397, 0.2191], ["Ti", "2i", 0.2182, 0.8705, 0.2347], ["Ti", "2i", 0.2393, 0.5525, 0.9227], ["Ti", "2i", 0.2494, 0.7132, 0.5968], ["Ta", "2i", 0.2705, 0.0465, 0.9351], ["Bi", "2i", 0.306, 0.2455, 0.6065]], "relaxed_in": "r²SCAN", "starting_structure": "a calculated one from the Alexandria database"}, "ground_state": {"method": "r²SCAN", "program": "dft", "energy_above_hull_meV_per_atom": 79, "magnetic_order": "ferrimagnetic", "kind_of_order_is_decided_in_this_method": false}, "notes_on_the_results": {"notes": ["By Löwdin's projections, Bi's p orbital along the axis of Vzz holds 1.24 electrons, and the two across it 1.30 each on average. These counts move charge from anions to cations, so they compare only between sites with like neighbours, and to about 0.03 electron. In our tests an imbalance of under 0.2 electron followed the gradient poorly.", "At Ti1, Ti2, Ti3, Ti4 and Ta, a coarser mesh of k-points may change the gradient by up to a quarter, or by 0.04 × 10²¹ V/m² where it is small.", "Where the asymmetry is near 1, Vzz's sign and axis say little.", "The remaining notes are on the crystal's structure and ground state.", "Started from a learned potential's guess instead, DFT relaxes the crystal into another form, with space group P2_1/m and 18.53 Å³ per atom, which is 59 meV per atom lower, and which the energy above the hull doesn't count.", "The magnetic order is undecided, since the lowest states are too close to rank with confidence."]}, "run_times": {"this_property": ["r²SCAN single point with electric field gradients (12 atoms, 960 k-points, spin-polarised, 800 eV cutoff): 10 min on 32 vCPUs (Intel Xeon).", "r²SCAN single point with electric field gradients (12 atoms, 432 k-points, spin-polarised, 800 eV cutoff): 3.2 min on 16 vCPUs (AMD EPYC).", "r²SCAN single point (12 atoms, 480 k-points, spin-polarised): 4.6 min on 16 vCPUs (Intel Xeon).", "Together these used 7.6 vCPU-hours."]}}